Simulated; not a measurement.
{"formula": "CsUBr5", "space_group": "C2/c", "property": "band gap", "method": {"name": "HSE06, without phonons or spin–orbit coupling", "program": "dft", "known_error": "We have no test on such magnets, and in our tests on four magnetic dioxides of actinides HSE06 missed the measured gap by 0.3 eV on average."}, "notes": ["Spin–orbit coupling, which is left out, splits a partly filled f shell, and may change this gap markedly.", "Coordinates of k are in the reciprocal axes of the conventional cell.", "The remaining notes are on the crystal's structure and ground state.", "The ground state's moments on uranium are the spins alone, without the orbital moments that spin–orbit coupling brings. The real moments on uranium, and their order, may be quite different, or they may vanish.", "r²SCAN+U can choose the wrong magnetic order, or give one to a crystal that really has none."], "caution": "The crystal's structure or ground state is in some doubt; see the notes after the results.", "values": {"band_gap_eV": 3.18, "gap_type": "indirect", "valence_top_at": "Γ", "conduction_bottom_at": "zone-boundary point k = (0.5, 0.5, 0)", "least_direct_gap_eV": 3.22, "least_direct_gap_at": "zone-boundary point k = (0.5, 0.5, −0.5)", "band_gap_with_spin_orbit_eV": null, "sizes_of_the_largest_moments_within_atomic_spheres_μB": {"U": 1.94}}, "structure": {"cell": {"a": 13.325, "b": 7.971, "c": 11.728, "beta": 114.38}, "sites": [["Cs", "4e", 0, 0.5012, 0.25], ["U", "4a", 0, 0, 0], ["Br", "4e", 0, 0.0264, 0.25], ["Br", "8f", 0.1301, 0.2821, 0.0528], ["Br", "8f", 0.1779, 0.2057, 0.603]], "relaxed_in": "r²SCAN+U (U = 1 eV on uranium)", "starting_structure": "a calculated one from the Alexandria database"}, "ground_state": {"method": "r²SCAN+U", "program": "dft", "energy_above_hull_meV_per_atom": 39, "band_gap_eV": 1.88, "band_gap_with_spin_orbit_eV": 1.7, "magnetic_order": "antiferromagnetic", "kind_of_order_is_decided_in_this_method": false}, "notes_on_the_results": {"notes": ["HSE06 with spin–orbit coupling isn't set up here for magnets. The change that the coupling makes in r²SCAN+U would leave a gap of 3.00 eV, but what it does to this partly filled shell there needn't hold in HSE06.", "The remaining notes are on the crystal's structure and ground state.", "The crystal's relaxation moved far from the starting structure.", "The magnetic order is undecided, since the lowest states are too close to rank with confidence.", "The gap depends on the order: in r²SCAN+U and on the same k-points, another state, with a net moment of 2.0 μB per formula unit, has a gap that is 0.10 eV narrower."]}, "run_times": {"this_property": ["HSE06 single point with band energies (14 atoms, 15 k-points, bands at 6 k-points, spin-polarised): 67 min on 16 vCPUs (Intel Xeon).", "HSE06 single point with band energies (14 atoms, 15 k-points, bands at 8 k-points, spin-polarised): 23 min on 32 vCPUs (Intel Xeon).", "PBEsol+U single point, 2 runs (14 atoms, 9 k-points, spin-polarised): 33 s to 2.5 min each on 4 vCPUs (Intel Xeon).", "PBEsol+U search for the lowest filling of the orbitals (14 atoms, 9 k-points, spin-polarised, light settings): 5.5 min on 4 vCPUs (Intel Xeon).", "Together these used 31 vCPU-hours."]}}